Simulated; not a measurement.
{"formula": "La4O4Se2S", "space_group": "Amm2", "property": "band gap under pressure", "method": {"name": "r²SCAN, from cells of slightly less and more volume with the shape and atoms relaxed, at 0 K", "program": "dft", "known_error": "In our tests of r²SCAN on nine mostly stiff crystals without moments, the gap's dE/d ln V was on average 1.0 eV from the measured one and its dE/dP 7 meV per GPa, though a soft crystal's error per GPa can be many times that."}, "notes": ["The remaining notes are on the crystal's structure and ground state.", "The gap in r²SCAN is typically 20 to 30% too narrow, by our tests."], "structure": {"cell": {"a": 8.497, "b": 4.082, "c": 13.141}, "sites": [["La", "2a", 0, 0, 0], ["La", "2b", 0.5, 0, 0.0249], ["La", "4c", 0.2326, 0, 0.6913], ["O", "2a", 0, 0, 0.5889], ["O", "2b", 0.5, 0, 0.6232], ["O", "4c", 0.2415, 0, 0.0948], ["Se", "4c", 0.3543, 0, 0.3633], ["S", "2a", 0, 0, 0.3149]], "relaxed_in": "r²SCAN", "starting_structure": "a calculated one, made by putting other elements into a structure from the Materials Project or the Crystallography Open Database and relaxing it with the learned potential PET-OMat"}, "values": {"gap_slope_with_pressure_meV_per_GPa": 14.4, "gap_slope_with_log_volume_eV": -1.18, "least_direct_gap_slope_with_log_volume_eV": -1.18, "hydrostatic_bulk_modulus_GPa": 81.8}, "ground_state": {"method": "r²SCAN", "program": "dft", "energy_above_hull_meV_per_atom": 2, "band_gap_eV": 1.96, "magnetic_order": "none"}, "notes_on_the_results": {"notes": ["With 2% less and more volume (steps of 0.02 in ln V), and the shape and atoms relaxed, the pressure changes by +1.71 and −1.57 GPa, which is a bulk modulus of 81.8 GPa. Each 1% of volume changes a by 0.36%, b by 0.23% and c by 0.42%.", "The r²SCAN gap changes by +23 meV when squeezed and by −24 meV when stretched, so dE/d ln V is −1.18 eV and dE/dP is 14.4 meV per GPa.", "The gap stays direct, so the least direct gap has nearly the same slope."]}, "run_times": {"this_property": ["r²SCAN relaxation in a fixed cell, 6 runs (11 atoms, 162 k-points): from 12 s (1 step) to 32 s (4 steps) on 16 vCPUs, summing to 2.3 min.", "r²SCAN single point with band energies, 3 runs (11 atoms, 48 k-points, bands at 29 k-points): 18 to 20 s each on 4 vCPUs (AMD EPYC), summing to 57 s.", "Together these used 41 vCPU-minutes."]}}